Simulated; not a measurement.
{"formula": "MgAg4Zn5", "space_group": "P4/mmm", "property": "relaxed structure and formation energy", "method": {"name": "r²SCAN", "program": "dft", "known_error": "On alloys and other crystals with few anions or none in our tests, it missed measured formation enthalpies by 0.05 eV per atom and volumes by 1.5% on average. Its competing phases and elements may have used any of our builds. Put on one zero, their energies agreed within 0.13 meV per atom in nine of ten, but about one magnetic run in fifty ended in another state."}, "notes": ["A learned potential took the relaxation's first steps, and DFT finished it. No distortion of lower symmetry was looked for, except any that an order of spins or orbitals brings, so the crystal may be unstable against one.", "The hull is built from a list of measured and predicted phases of these elements, in the same method. Most of those were relaxed by a learned potential and then loosely by DFT, which in a few left the potential's cell as it was.", "In our tests the cohesive energies of 22 transition metals missed by 0.4 eV per atom on average, and a compound carries its elements' errors in proportion.", "The states at the Fermi level are averaged over about 0.1 eV.", "A label such as Ag1 counts that element's sites, in the structure's order.", "The formation energy is relative to hcp Mg, fcc Ag and hcp Zn.", "Our list of phases has no other structure of this formula, so none was compared."], "values": {"formation_energy_eV_per_atom": -0.042, "energy_above_hull_meV_per_atom": 46, "cohesive_energy_eV_per_atom": 2.1, "band_gap_eV": 0.0, "states_at_fermi_level_per_eV_per_atom": 0.23, "unenhanced_sommerfeld_coefficient_mJ_per_K2_per_mol_of_atoms": 0.53, "density_g_per_cm3": 8.23, "volume_Å3_per_atom": 15.79, "magnetic_order": "none", "dimensions_of_bonding": 3, "is_polar": false, "nearest_neighbours_Å": {"Ag–Zn": 2.69, "Mg–Zn": 2.8}, "neighbours": {"Mg": "8 Zn at 2.80 Å, 2 Ag at 3.07 Å and 4 Mg at 3.22 Å", "Ag1": "8 Zn (4 at 2.69 and 4 at 2.75 Å), 1 Ag at 3.03 Å and 1 Mg at 3.07 Å", "Ag2": "8 Zn (4 at 2.72 and 4 at 2.73 Å) and 6 Ag (1 at 3.02, 1 at 3.03 and 4 at 3.22 Å)", "Zn1": "8 Ag at 2.73 Å and 6 Zn (2 at 3.00 and 4 at 3.22 Å)", "Zn2": "4 Ag at 2.69 Å, 4 Mg at 2.80 Å and 6 Zn (1 at 2.97, 4 at 3.22 and 1 at 3.27 Å)", "Zn3": "8 Ag (4 at 2.72 and 4 at 2.75 Å) and 6 Zn (1 at 2.97, 1 at 3.00 and 4 at 3.22 Å)"}, "lowest_mixture_of_other_formulas": [{"formula": "Ag6Zn7", "space_group": "R-3m", "share_of_atoms": 0.7, "formation_energy_eV_per_atom": -0.052, "structure_is_from": "Alexandria"}, {"formula": "MgAgZn", "space_group": "Imma", "share_of_atoms": 0.162, "formation_energy_eV_per_atom": -0.17, "structure_is_by_analogy": true}, {"formula": "Mg2AgZn3", "space_group": "R-3m", "share_of_atoms": 0.139, "formation_energy_eV_per_atom": -0.176, "structure_is_from": "Alexandria"}], "energy_above_that_mixture_meV_per_atom": 46}, "structure": {"cell": {"a": 3.221, "c": 15.22}, "sites": [["Mg", "1a", 0, 0, 0], ["Ag", "2g", 0, 0, 0.2019], ["Ag", "2g", 0, 0, 0.4009], ["Zn", "1d", 0.5, 0.5, 0.5], ["Zn", "2h", 0.5, 0.5, 0.1075], ["Zn", "2h", 0.5, 0.5, 0.3026]], "relaxed_in": "r²SCAN", "before_relaxation": {"source": "a calculated one from the Alexandria database", "space_group": "P4/mmm", "cell": {"a": 3.208, "c": 15.994}, "sites": [["Mg", "1a", 0, 0, 0], ["Ag", "2g", 0, 0, 0.204], ["Ag", "2g", 0, 0, 0.4014], ["Zn", "1d", 0.5, 0.5, 0.5], ["Zn", "2h", 0.5, 0.5, 0.1086], ["Zn", "2h", 0.5, 0.5, 0.3039]]}}, "notes_on_the_results": {"notes": ["No lower state came from starting with parallel spins."]}, "run_times": {"relaxation_and_ground_state": ["The learned potential PET-MAD, first guess at the structure, which DFT may not use (10 atoms): 14 s on 4 vCPUs (AMD EPYC).", "r²SCAN single point, 5 runs (10 atoms): from 6 s (256 k-points, light settings) to 16 s (256 k-points, spin-polarised, light settings) on 4 vCPUs (AMD EPYC), summing to 55 s.", "r²SCAN relaxation, 2 runs (10 atoms): 14 s (576 k-points, 7 steps) and 22 s (256 k-points, 13 steps) on 16 vCPUs (AMD EPYC).", "r²SCAN single point with band energies (10 atoms, 288 k-points, bands at 145 k-points): 10 s on 16 vCPUs (AMD EPYC).", "Together these used 17 vCPU-minutes."]}}